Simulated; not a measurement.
{"formula": "Sr2PtAg3", "space_group": "Cm", "property": "relaxed structure and formation energy", "method": {"name": "r²SCAN", "program": "our DFT code", "known_error": "On alloys and other crystals with few anions or none in our tests, it missed measured formation enthalpies by 0.05 eV per atom and volumes by 1.5% on average. Its competing phases and elements may have used any of our builds. Put on one zero, their energies agreed within 0.13 meV per atom in nine of ten, but about one magnetic run in fifty ended in another state."}, "notes": ["A learned potential took the relaxation's first steps, and DFT finished it. No distortion of lower symmetry was looked for, except any that an order of spins or orbitals brings, so the crystal may be unstable against one.", "The values with spin–orbit coupling rest on a further run, with no atom moved. All the others leave it out. In our tests on six compounds, our DFT code and VASP differed by 0.01 eV per atom on average in the coupling's effect on the formation energy.", "The hull is built from a list of measured and predicted phases of these elements, in the same method. Most of those were relaxed by a learned potential and then loosely by DFT, which in a few left the potential's cell as it was.", "In our tests the cohesive energies of 22 transition metals missed by 0.4 eV per atom on average, and a compound carries its elements' errors in proportion.", "The states at the Fermi level are averaged over about 0.1 eV.", "A label such as Sr1 counts that element's sites, in the structure's order.", "The formation energy is relative to fcc Sr (ferromagnetic in r²SCAN, unlike the real metal; the moments lower that metal by about 8 meV per Sr atom), fcc Pt and fcc Ag.", "Our list of phases has no other structure of this formula, so none was compared."], "values": {"formation_energy_eV_per_atom": -0.425, "energy_above_hull_meV_per_atom": 37, "cohesive_energy_eV_per_atom": 3.4, "band_gap_eV": 0.0, "states_at_fermi_level_per_eV_per_atom": 0.32, "unenhanced_sommerfeld_coefficient_mJ_per_K2_per_mol_of_atoms": 0.75, "density_g_per_cm3": 7.9, "volume_Å3_per_atom": 24.31, "magnetic_order": "none", "formation_energy_with_spin_orbit_eV_per_atom": -0.406, "band_gap_with_spin_orbit_eV": 0.0, "states_at_fermi_level_with_spin_orbit_per_eV_per_atom": 0.32, "dimensions_of_bonding": 3, "is_polar": true, "nearest_neighbours_Å": {"Pt–Ag": 2.72, "Ag–Ag": 2.77, "Sr–Ag": 3.22, "Sr–Pt": 3.22}, "neighbours": {"Sr1": "9 Ag at 3.22 to 3.51 Å, 3 Pt (2 at 3.33 and 1 at 3.69 Å) and 4 Sr (1 at 3.79, 1 at 3.97 and 2 at 4.05 Å)", "Sr2": "3 Pt (1 at 3.22 and 2 at 3.25 Å), 9 Ag at 3.23 to 3.60 Å and 4 Sr (1 at 3.79, 1 at 3.97 and 2 at 4.05 Å)", "Pt": "4 Ag (1 at 2.72, 2 at 2.76 and 1 at 2.94 Å) and 6 Sr at 3.22 to 3.69 Å", "Ag1": "3 Ag (2 at 2.77 and 1 at 2.84 Å), 1 Pt at 2.94 Å and 6 Sr at 3.23 to 3.51 Å", "Ag2": "1 Pt at 2.72 Å, 3 Ag (2 at 2.77 and 1 at 2.95 Å) and 6 Sr at 3.22 to 3.60 Å", "Ag3": "2 Pt at 2.76 Å, 2 Ag at 2.84 and 2.95 Å and 6 Sr at 3.32 to 3.44 Å"}, "lowest_mixture_of_other_formulas": [{"formula": "SrAg2", "space_group": "Imma", "share_of_atoms": 0.417, "formation_energy_eV_per_atom": -0.287, "structure_is_from": "the Materials Project"}, {"formula": "Sr2Pt2Ag", "space_group": "Immm", "share_of_atoms": 0.417, "formation_energy_eV_per_atom": -0.748, "structure_is_from": "Alexandria"}, {"formula": "SrAg5", "space_group": "P6/mmm", "share_of_atoms": 0.167, "formation_energy_eV_per_atom": -0.181, "structure_is_from": "the Materials Project"}], "energy_above_that_mixture_meV_per_atom": 37}, "structure": {"cell": {"a": 10.955, "b": 4.67, "c": 7.592, "beta": 131.32}, "sites": [["Sr", "2a", 0, 0, 0], ["Sr", "2a", 0.0974, 0, 0.6043], ["Pt", "2a", 0.3935, 0, 0.6084], ["Ag", "2a", 0.3889, 0, 0.217], ["Ag", "2a", 0.7096, 0, 0.0157], ["Ag", "2a", 0.7163, 0, 0.4109]], "relaxed_in": "r²SCAN", "before_relaxation": {"source": "a calculated one from the Alexandria database", "space_group": "Cm", "cell": {"a": 11.044, "b": 4.716, "c": 7.654, "beta": 131.08}, "sites": [["Sr", "2a", 0, 0, 0], ["Sr", "2a", 0.097, 0, 0.6042], ["Pt", "2a", 0.3939, 0, 0.611], ["Ag", "2a", 0.3889, 0, 0.217], ["Ag", "2a", 0.7092, 0, 0.0136], ["Ag", "2a", 0.7173, 0, 0.4127]]}}, "notes_on_the_results": {"notes": ["No lower state came from starting with parallel spins."]}, "run_times": {"relaxation_and_ground_state": ["The learned potential PET-MAD, first guess at the structure, which DFT may not use (6 atoms): 15 s on 4 vCPUs (AMD EPYC).", "Our DFT code, r²SCAN single point, 5 runs (6 atoms): from 14 s (60 k-points, spin-polarised) to 33 s (648 k-points) on 4 vCPUs (AMD EPYC), summing to 1.9 min.", "Our DFT code, r²SCAN relaxation, 2 runs (6 atoms): 14 s (288 k-points, 5 steps) and 17 s (648 k-points, 3 steps) on 16 vCPUs (AMD EPYC).", "Our DFT code, r²SCAN single point with band energies (6 atoms, 320 k-points, bands at 404 k-points): 26 s on 16 vCPUs (AMD EPYC).", "Our DFT code, r²SCAN single point with density of states (6 atoms, 144 k-points, 1,152-point k-mesh for the density of states): 16 s on 16 vCPUs (AMD EPYC).", "Our DFT code, r²SCAN+SOC single point with density of states (6 atoms, 144 k-points, 1,152-point k-mesh for the density of states): 38 s on 16 vCPUs (AMD EPYC).", "Together these used 38 vCPU-minutes."]}}